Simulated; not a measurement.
{"formula": "MnWO4", "space_group": "P2/c", "property": "how the gap and the moments change with volume and pressure", "method": {"name": "a calculation under pressure, starting from the crystal as relaxed in r²SCAN", "program": "VASP 6.6.1", "run_in": "r²SCAN", "as_run": ["VASP calculated the response to pressure, in r²SCAN."], "in_general": "The crystal is held at 2% less and more volume, or 1% if its gap is narrow, with its shape and atoms relaxed, in the ground state's own method and magnetic order. The gap is that method's own, and not a hybrid's. No slope counts where the two sides differ widely, as when another band edge or spin state takes over. Our DFT code or VASP gives each cell's forces, stress, moments and levels. Our DFT code relaxes the atoms, and our own scripts do so for VASP, whose stress they correct for its cutoff. They also choose the cells and take differences."}, "structure": {"cell": {"a": 4.776, "b": 5.747, "c": 4.984, "beta": 91.07}, "sites": [["Mn", "2e", 0, 0.1795, 0.25], ["W", "2f", 0.5, 0.6796, 0.25], ["O", "4g", 0.2457, 0.1253, 0.6024], ["O", "4g", 0.287, 0.3954, 0.0593]], "relaxed_in": "r²SCAN", "starting_structure": "a measured one from the Crystallography Open Database"}, "values": {"gap's_slope_with_the_logarithm_of_the_volume_in_eV": 4.53, "gap's_slope_with_pressure_in_meV_per_GPa": -32.7, "least_direct_gap's_slope_with_the_logarithm_of_the_volume_in_eV": 5.04, "growth_of_the_moments_for_1%_more_volume_in_%": 0.19, "bulk_modulus_under_hydrostatic_pressure_in_GPa": 138}, "notes_on_the_results": {"notes": ["VASP calculated the response to pressure, in r²SCAN.", "Under pressure: with 2% less and more volume (steps of 0.02 in ln V), and the shape and atoms relaxed, in the same magnetic order, the pressure changes by +2.93 and −2.61 GPa, which is a bulk modulus of 138 GPa. Each 1% of volume changes a by 0.37%, b by 0.44% and c by 0.20%.", "The r²SCAN gap changes by −88 meV when squeezed and by +93 meV when stretched, so dE/d ln V is 4.53 eV and dE/dP is −32.7 meV per GPa.", "The least direct gap changes by −100 meV when squeezed and by +102 meV when stretched, so its dE/d ln V is 5.04 eV and its dE/dP is −36.4 meV per GPa.", "The integral of the spin density's size, which is 0.80 μB per atom, changes by −0.39% when squeezed and by +0.36% when stretched, so d ln m/d ln V is 0.19."]}, "run_times": {"this_calculation": ["The learned potential PET-OMat, finite-difference Hessian to precondition DFT's relaxation, 7 runs (24 atoms): 10 to 14 s each on 4 vCPUs (AMD EPYC), summing to 81 s.", "VASP, r²SCAN relaxation in a fixed cell, 7 runs (24 atoms, 144 k-points, spin-polarised): from 20 min (2 steps) to 57 min (4 steps) on 32 vCPUs, summing to 4.2 h.", "VASP, r²SCAN single point with band energies, 3 runs (24 atoms, 144 k-points, spin-polarised): from 13 min to 22 min (both of those: bands at 47 k-points) on 32 vCPUs, summing to 51 min.", "Together these used 161 vCPU-hours."]}}